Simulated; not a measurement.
{"formula": "BaZnF4", "space_group": "I4_1/a", "property": "electric field gradients and quadrupole couplings", "method": {"name": "r²SCAN", "program": "dft", "known_error": "In our tests on 74 crystals, 83 quadrupole couplings of various elements lay typically 10% from the measured ones, and within 25% four times in five, though small ones can be far off."}, "notes": ["The gradients are for atoms at rest. Vzz is the tensor's principal value of largest size. A coupling is the size of eQVzz/h, for the isotope's tabulated quadrupole moment Q (Stone, IAEA, INDC(NDS)-0833, 2021).", "The remaining notes are on the crystal's structure and ground state.", "The gap of a halide in r²SCAN is typically 25 to 35% too narrow, by our tests."], "caution": "The crystal's structure or ground state is in some doubt; see the notes after the results.", "structure": {"origin_choice": 2, "cell": {"a": 5.644, "c": 12.528}, "sites": [["Ba", "4a", 0, 0.25, 0.125], ["Zn", "4b", 0, 0.25, 0.625], ["F", "16f", 0.1439, -0.0006, 0.2945]], "relaxed_in": "r²SCAN", "starting_structure": "a calculated one from the Alexandria database"}, "values": {"sites": {"Ba": {"Vzz_1e21_V_per_m2": -4.63, "asymmetry": 0.0, "isotope": "137Ba", "quadrupole_coupling_size_MHz": 26.4, "highest_NQR_line_MHz": 13.2}, "Zn": {"Vzz_1e21_V_per_m2": 2.36, "asymmetry": 0.0, "Vzz_axis": "along c", "isotope": "67Zn", "quadrupole_coupling_size_MHz": 6.96, "highest_NQR_line_MHz": 2.09}, "F": {"Vzz_1e21_V_per_m2": 7.37, "asymmetry": 0.13}}}, "ground_state": {"method": "r²SCAN", "program": "dft", "energy_above_hull_meV_per_atom": 47, "magnetic_order": "none"}, "notes_on_the_results": {"notes": ["The remaining notes are on the crystal's structure and ground state.", "Another structure of this formula, a measured one (COD 2104455) in space group Cmc2_1, lies 45 meV per atom below the crystal."]}, "run_times": {"this_property": ["r²SCAN single point with electric field gradients (12 atoms, 200 k-points): 13 s on 4 vCPUs (Intel Xeon)."]}}